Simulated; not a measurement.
{"formula": "ScNbIr2Bi2", "space_group": "Pmn2_1", "property": "lattice thermal conductivity", "of": {"temperature_K": 600}, "method": {"name": "the phonons' Boltzmann equation with three-phonon, four-phonon and isotope scattering, and wave-like tunnelling between branches, on forces from r²SCAN", "program": "The DFT code, phono3py 4.13 and FourPhonon 1.3, with our own scripts for the force constants", "known_error": "In our test of r²SCAN near 300 K on 44 crystals that are bonded in three dimensions, it lay typically 13% above single crystals' measured values and 50% above polycrystals', and one in ten was off by a factor of 2."}, "notes": ["The crystal is taken as perfectly ordered, and any mixing of its elements on one kind of site, as in a solid solution, would usually lower the conductivity, and greatly if their masses differ widely.", "The conductivity is a mean over directions, for the perfect lattice as it is at 0 K, whether or not that survives to this temperature.", "The force constants were fitted to the forces in 118 randomly displaced supercells, with Born charges found by perturbation theory with r²SCAN.", "The strongest bonds set the cubic forces' share, which says little of a loosely held atom.", "The carriers' medians are weighted by the heat that each mode carries, and that of the free path needn't be the product of the other two. These medians follow whichever modes still carry the heat, so more scattering can raise them.", "Branches are counted from the lowest at each wavevector.", "The phonons' mesh has 819 wavevectors, and a listed mode's share of the heat is that of all its equivalent wavevectors together. The modes nearest Γ also stand for the longer waves that the mesh misses, so their shares, and those of the lowest frequencies, depend on the mesh.", "Tunnelling between branches is in the conductivity, and is left out of the shares of the heat and of the medians.", "An element's sites are numbered in the order in which the structure lists them.", "Wavevectors q are in the reciprocal axes of the conventional cell.", "The vibrations are calculated without spin–orbit coupling, which can shift them with such heavy atoms.", "The remaining notes are on the crystal's structure and ground state.", "Without spin–orbit coupling, the gap in r²SCAN of a compound of Pb, Bi or Po can be far wider than the real one, as it is in PbTe and Bi₂Te₃."], "values": {"conductivity_W_per_m_K": 4.1, "conductivity_by_axis_W_per_m_K": {"a": 4.3, "b": 3.8, "c": 4.3}, "isotopically_pure_conductivity_W_per_m_K": 4.1, "conductivity_in_100_nm_grains_W_per_m_K": 2.8, "conductivity_by_axis_within_one_100_nm_grain_W_per_m_K": {"a": 2.9, "b": 2.5, "c": 2.9}, "frequency_below_which_heat_is_carried_in_100_nm_grains_cm-1": {"50%": 56, "90%": 98}, "percent_of_heat_by_the_lowest_three_branches_in_100_nm_grains": 63, "lattice_thermal_diffusivity_mm2_per_s": 2.2, "isochoric_heat_capacity_MJ_per_m3_K": 1.9, "heat_carriers": {"median_free_path_nm": 34, "median_speed_km_per_s": 2.1, "median_lifetime_ps": 16, "percent_of_heat_capacity_that_carries_half_the_heat": 1.5}, "frequency_below_which_heat_is_carried_cm-1": {"50%": 48, "90%": 89}, "percent_of_heat_by_frequency_cm-1": {"0 to 40": 39, "40 to 60": 29, "60 to 80": 18, "80 to 100": 8, "100 to 120": 3, "over 120": 4}, "percent_of_heat_by_branch": {"1": 23, "2": 25, "3": 25, "4": 5, "5": 4, "6": 1, "7 to 36": 16}, "modes_that_carry_the_most_heat": [{"branch": 3, "at": "q = (1/13, 0, 0)", "equivalent_wavevectors": 2, "frequency_cm-1": 24, "speed_km_per_s": 4.2, "lifetime_ps": 77, "percent_of_heat": 2.4}, {"branch": 3, "at": "q = (0, 0, 1/9)", "equivalent_wavevectors": 2, "frequency_cm-1": 25, "speed_km_per_s": 4.2, "lifetime_ps": 69, "percent_of_heat": 2.3}, {"branch": 3, "at": "q = (1/13, 1/7, 1/9)", "equivalent_wavevectors": 8, "frequency_cm-1": 40, "speed_km_per_s": 3.9, "lifetime_ps": 26, "percent_of_heat": 2.2}, {"branch": 3, "at": "q = (0, 1/7, 0)", "equivalent_wavevectors": 2, "frequency_cm-1": 22, "speed_km_per_s": 4.2, "lifetime_ps": 74, "percent_of_heat": 2.1}, {"branch": 3, "at": "q = (1/13, 1/7, 0)", "equivalent_wavevectors": 4, "frequency_cm-1": 33, "speed_km_per_s": 4.1, "lifetime_ps": 41, "percent_of_heat": 2.1}, {"branch": 3, "at": "q = (0, 1/7, 1/9)", "equivalent_wavevectors": 4, "frequency_cm-1": 33, "speed_km_per_s": 4.1, "lifetime_ps": 33, "percent_of_heat": 1.7}, {"branch": 3, "at": "q = (1/13, 0, 1/9)", "equivalent_wavevectors": 4, "frequency_cm-1": 34, "speed_km_per_s": 4.1, "lifetime_ps": 28, "percent_of_heat": 1.5}, {"branch": 1, "at": "q = (1/13, 1/7, 1/9)", "equivalent_wavevectors": 8, "frequency_cm-1": 21, "speed_km_per_s": 2.2, "lifetime_ps": 43, "percent_of_heat": 1.1}], "heat_capacity_weighted_anharmonic_linewidth_percent_of_frequency": 1.2, "cubic_forces_at_classical_thermal_displacements_percent_of_harmonic": 20, "four_phonon_percent_of_heat_carrying_phonons_scattering": 7, "tunnelling_percent_of_conductivity": 3}, "structure": {"cell": {"a": 4.511, "b": 9.007, "c": 6.37}, "sites": [["Sc", "2a", 0, 0.1249, 0], ["Nb", "2a", 0, 0.6229, 0.023], ["Ir", "2a", 0, 0.3871, 0.2813], ["Ir", "2a", 0, 0.8603, 0.2437], ["Bi", "2a", 0, 0.1185, 0.4969], ["Bi", "2a", 0, 0.6327, 0.5292]], "relaxed_in": "r²SCAN", "starting_structure": "a calculated one from the Open Quantum Materials Database"}, "ground_state": {"method": "r²SCAN", "program": "dft", "energy_above_hull_meV_per_atom": 24, "magnetic_order": "none"}, "notes_on_the_results": {"notes": ["The conductivity would be 8% higher without four-phonon scattering, and 1% lower in the relaxation-time approximation.", "Our own correction for the longest sound waves, which phono3py's mesh samples poorly, gives 10% of the conductivity.", "The grains' walls are taken to scatter every phonon. The conductivity in grains includes 0.11 W/(m K) of tunnelling, which was calculated again with the walls' scattering added to the modes' widths. The values by axis within one grain include tunnelling.", "By the fitted force constants, the lowest optical mode at Γ is 67 cm⁻¹, moving the atoms mostly along a, with 50% of its kinetic energy on Bi (49% on Bi2) and 48% on Ir (46% on Ir1); and the lowest mode of the waves that double the cell, at q = (0, 1/2, 0), is 39 cm⁻¹, moving the atoms mostly along c, with 44% of its kinetic energy on Bi (35% on Bi2), 42% on Ir (34% on Ir1) and 13% on Nb. Under 40 cm⁻¹ the fit can be off by tens of cm⁻¹, and can hide a weak instability. A mode can be low because its atoms are heavy, so these shares needn't show which atom is held most loosely.", "A separate calculation of its harmonic spectrum, by frozen waves, found no imaginary mode at its own wavevectors."]}, "run_times": {"this_property": ["Drawing of randomly displaced supercells: 1 s on 4 vCPUs (AMD EPYC).", "r²SCAN single point, 118 runs: from 12 s (36 atoms, 12 k-points) to 75 s (60 atoms, 12 k-points) on 16 vCPUs, summing to 56 min.", "r²SCAN single point, 4 runs (36 atoms, 8 k-points): 37 to 61 s each on 4 vCPUs (Intel Xeon), summing to 3.3 min.", "r²SCAN DFPT permittivity and Born charges with their ground state (12 atoms, 140 k-points, further k-points of its own for the field's response): 2.1 min on 16 vCPUs (Intel Xeon).", "phono3py and FourPhonon, phonon Boltzmann transport with three-phonon scattering and randomly sampled four-phonon processes, after a fit of force constants to given forces (12 atoms, 819 three-phonon q-points): 3.5 min on 16 vCPUs (AMD EPYC).", "Together these used 17 vCPU-hours."]}}